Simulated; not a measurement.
{"formula": "Ag2CdSiTe2Se2", "space_group": "C2", "property": "point defect", "of": {"defect": "N on Te's site"}, "method": {"name": "DD-RSH-CAM supercell at one k-point, with the atoms held where r²SCAN+rVV10 left them after a search in PBEsol, and corrected for its size", "program": "VASP 6.6.1, with our DFT code for the band gap and the permittivities, and pydefect 0.10.1 for the correction", "known_error": "Four deep acceptors' levels were 0.4 to 1.2 eV deeper than measured."}, "notes": ["Charges from +1 to −1 were calculated, in a supercell of 48 atoms whose images lie 11.4 Å apart. There, at one mean-value k-point, away from Γ, VASP relaxed eight defect structures with PBEsol, and then, with r²SCAN+rVV10, the best at each charge that the defect held. A relaxation stops, often at its first step in the second functional, once it is predicted to gain under 4 meV more in the first or 8 meV in the second, and that gain is counted. One that runs out of steps may have up to 50 meV left. The size correction (after Kumagai and Oba) uses a static permittivity of 10.2 to 11.5 by axis.", "Only the nearest neighbours are listed, so longer bonds may be left out.", "A shallow level's depth isn't the hybrid's own, since the model takes its mass and permittivity from the study in r²SCAN.", "The remaining notes are on the crystal's structure and ground state.", "r²SCAN+rVV10 puts Cu's and Ag's filled d levels too high, so such a compound's gap is typically 0.6 to 1.1 eV too narrow, and can close.", "With spin–orbit coupling a gap in r²SCAN+rVV10 is usually too narrow, so it needn't be nearer the real one than the gap without."], "caution": "Some of these results are doubtful; see the notes after them.", "values": {"host_band_gap_eV": 1.6, "stable_charges": [0, -1], "transition_levels": [{"charges": "0/-1", "above_valence_band_eV": 0.07, "below_conduction_band_eV": 1.53, "kind": "shallow acceptor"}]}, "structure": {"cell": {"a": 13.541, "b": 6.044, "c": 6.004, "beta": 114.75}, "sites": [["Ag", "4c", 0.2487, 0, 0.2842], ["Cd", "2a", 0, 0.533, 0], ["Si", "2b", 0, 0.051, 0.5], ["Te", "4c", 0.1277, 0.8039, 0.8387], ["Se", "4c", 0.1102, 0.253, 0.3738]], "relaxed_in": "r²SCAN+rVV10", "starting_structure": "a calculated one from the Open Quantum Materials Database"}, "ground_state": {"method": "r²SCAN+rVV10", "program": "our DFT code", "energy_above_hull_meV_per_atom": 60, "magnetic_order": "none"}, "notes_on_the_results": {"notes": ["VASP then ran DD-RSH-CAM on two of the defect's structures and on the perfect cell, with the atoms held. Those are the states that were stable in r²SCAN or might become so, and the hybrid hasn't tested any other charge. The valence-band top is the perfect cell's highest level, moved by r²SCAN's step from its k-point to the true top, and the gap of 1.6 eV is DD-RSH-CAM's by our DFT code. These values leave out spin–orbit coupling, which narrows the ground state's gap by 0.11 eV. DD-RSH-CAM's share of exact exchange falls from 100% at short range to 12% at long range, which is the inverse of the crystal's electronic permittivity, and is half way between at 0.4 Å.", "As the Fermi level rises through the gap, the defect's charge goes from 0 to −1. (0/−1) is shallow: no deeper state of its hole was found, and a hydrogen-like model with a calculated band mass of 0.61 free-electron masses binds it by roughly 0.069 eV. No positive state was found to be stable in the gap.", "Counting from the valence-band top, the study from r²SCAN+rVV10's energies, in HSE06's gap of 1.3 eV, has (0/−1) shallow, about 0.069 eV from the valence-band top by a hydrogen-like model.", "At a charge of −1, it has 1 Si at 1.67 Å, 1 Cd at 2.22 Å and 2 Ag at 2.24 Å, where Te had 1 Si at 2.53 Å, 2 Ag at 2.75 to 2.78 Å and 1 Cd at 2.83 Å, and lies 0.5 Å off the site, and 2 Ag atoms have moved 0.8 to 1.0 Å towards the defect's site.", "In DD-RSH-CAM some of the charge is in a band at a charge of 0, so that state is left out.", "These further numbers aren't settled. A state at a charge of 0 isn't counted, since some of the charge is in a band. If it is counted, then by DD-RSH-CAM's own states, at 0 and −1, (0/−1) lies 0.20 eV above the valence-band top. The energy of so spread a hole depends on the cell. At its one k-point, the perfect crystal's highest filled level lies 0.14 eV below the valence-band top, and the hole gains up to 0.20 eV by exchange with itself."]}, "run_times": {"this_property": ["Our DFT code, r²SCAN DFPT permittivity and Born charges with their ground state (8 atoms, 96 k-points, 320-point k-mesh for the density and further k-points of its own for the field's response): 3.1 min on 4 vCPUs (AMD EPYC 9R05).", "Our DFT code, RPA@r²SCAN dielectric matrix at one q-point with its ground state (8 atoms, 4 k-points, 931 empty bands, 150 eV screening cutoff): 25 s on 16 vCPUs (AMD EPYC).", "Our DFT code, DD-RSH-CAM single point (8 atoms, 75 k-points): 2.2 min on 16 vCPUs (Intel Xeon).", "Our DFT code, DD-RSH-CAM's screened stand-in single point with band energies (8 atoms, 75 k-points, bands at 2 k-points): 3.2 min on 16 vCPUs (AMD EPYC).", "Our DFT code, r²SCAN single point, 2 runs (8 atoms): 10 s (48 k-points) and 22 s (200 k-points) on 4 vCPUs.", "Our DFT code, r²SCAN single point with band energies, 3 runs (8 atoms, 96 k-points): from 16 s (bands at 17 k-points) to 44 s (bands at 180 k-points) on 4 vCPUs, summing to 96 s.", "Our DFT code, HSE06 single point with band energies (8 atoms, 75 k-points, bands at 2 k-points): 2.4 min on 16 vCPUs (AMD EPYC).", "Our DFT code, HSE06 single point (8 atoms, 75 k-points): 1.8 min on 16 vCPUs (AMD EPYC).", "Our DFT code, r²SCAN single point with band energies (8 atoms, 100 k-points, bands at 4 k-points): 16 s on 4 vCPUs (AMD EPYC).", "Our DFT code, r²SCAN DFPT Γ-point phonons, permittivity and Born charges with their ground state (8 atoms, 96 k-points, 648-point k-mesh for the density and further k-points of its own for the field's response): 3.2 min on 16 vCPUs (AMD EPYC).", "pydefect, finite-size charge corrections, 8 runs: 2 s each on 4 vCPUs, summing to 16 s.", "Its runs, timed or not, include those on the perfect crystal, and the semilocal search for the defect's structures."]}}